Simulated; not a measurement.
{"formula": "V5Rh4Ir", "space_group": "P4/mmm", "property": "orbital make-up of the electronic states", "method": {"name": "r²SCAN, with Löwdin's projections of the states", "program": "our DFT code", "known_error": "In our tests on 61 crystals, our DFT code and VASP agreed within 0.05 eV on a centre and 1 point on a share nine times in ten, but another choice of orbitals often changes a share by 10 to 60% of itself, and typically moves a centre by 0.1 eV, or by 0.3 for an early metal's d and 0.7 for a metal's p."}, "notes": ["Our DFT code projects the states on free atoms' orbitals, made orthogonal by Löwdin's method, and our own script averages over energy, so counts and shares are approximate.", "A shell's centre is the mean energy of the middle 80% of its filled states, over all its element's atoms, and its marks are the means around their 10% and 90% points. Its count includes its share of the bonds, so a formally empty shell has one too.", "Energies are from the Fermi level, and states are counted down to −12 eV, or −17 for V 3d. A shell may have gaps between its marks, so its centre is a mean and needn't be a level. Weight in a distant band can pull a mark far out, and the centre too.", "Densities of states are of both spins, and are converged to about 5%, except beside narrow peaks and in dips. Those at the Fermi level are averaged over about 0.1 eV, so beside a steep edge they take in its tail.", "The rest of the states lies in shells that aren't named, such as most elements' outer s, or in no orbital, as between the atoms. Most metals' empty p shells aren't projected on, so their neighbours' counts and shares take in part of that weight.", "These states are calculated without spin–orbit coupling, which would split Ir 5d."], "caution": "The crystal's structure or ground state is in some doubt; see the notes after the results.", "values": {"filled_shells": {"V 3d": {"electrons_per_atom": 3.8, "centre_eV": -2.04, "lower_mark_eV": -4.8, "upper_mark_eV": -0.3}, "Rh 4d": {"electrons_per_atom": 8.2, "centre_eV": -3.26, "lower_mark_eV": -5.0, "upper_mark_eV": -1.2}, "Ir 5d": {"electrons_per_atom": 7.9, "centre_eV": -3.63, "lower_mark_eV": -5.6, "upper_mark_eV": -1.3}}, "states_at_the_fermi_level_per_eV_per_atom": 0.96, "mean_states_per_eV_per_atom_in_ranges_from_the_fermi_level": {"−1.5 to 0 eV": 1.04, "−0.3 to 0 eV": 1.04, "0 to 0.3 eV": 0.92, "0 to 1.5 eV": 1.2}, "shares_at_the_fermi_level_percent": {"V 3d": 70, "Rh 4d": 17, "Ir 5d": 4, "the rest": 10}, "states_at_the_fermi_level_per_eV_per_atom_of_its_element": {"V 3d": 1.34, "Rh 4d": 0.4, "Ir 5d": 0.4}}, "structure": {"cell": {"a": 2.734, "c": 18.082}, "sites": [["V", "1a", 0, 0, 0], ["V", "2g", 0, 0, 0.1997], ["V", "2g", 0, 0, 0.3998], ["Rh", "2h", 0.5, 0.5, 0.1006], ["Rh", "2h", 0.5, 0.5, 0.2983], ["Ir", "1d", 0.5, 0.5, 0.5]], "relaxed_in": "r²SCAN", "starting_structure": "a calculated one from the Alexandria database"}, "ground_state": {"method": "r²SCAN", "program": "our DFT code", "energy_above_hull_meV_per_atom": 51, "magnetic_order": "antiferromagnetic", "kind_of_order_is_decided_in_this_method": false}, "notes_on_the_results": {"notes": ["Within 1.5 eV of the Fermi level the density of states, per eV and atom and averaged over about 0.1 eV, is highest (1.74) at +1.15 eV. Within 1.5 eV of the Fermi level it is lowest (0.73) at +0.55 eV.", "The remaining notes are on the crystal's structure and ground state.", "The magnetic order is undecided, since the lowest states are too close to rank with confidence. DFT often gives a metal weak moments that the real one lacks, so this one's may not be real."]}, "run_times": {"this_property": ["Our DFT code, r²SCAN single point with density of states (10 atoms, 507 k-points, 2,304-point k-mesh for the density of states, spin-polarised): 2.4 min on 16 vCPUs (AMD EPYC)."]}}